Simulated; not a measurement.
{"formula": "Ti7MoN8", "space_group": "Fm-3m", "property": "surface energy and work function", "of": {"face": "(1 1 1)", "terminations": ["half a plane of Ti, with 4 N at 1.21 Å beneath it as cut", "half a plane of Ti, with 4 N at 1.21 Å beneath it as cut"]}, "method": {"name": "r²SCAN on a slab", "program": "dft", "known_error": "In our r²SCAN tests, work functions were 0.2 eV too low on average and up to 0.7 (37 faces of 16 crystals), and five elements' mean surface energies within 21% of measurement; compounds' are untested."}, "notes": ["The surface stress is rough: in our test on one face of a metal, it went from 0.8 to 1.9 N/m with the mesh and the thickness.", "The cut leaves half of one plane on each side, and a face that ends in a whole plane can have very different values.", "The slab's two sides end in the same planes, but their atoms may lie differently, so its energy and stress are their means, and any pair of numbers has one for each.", "The slab is bare and stoichiometric. A learned potential (PET-OMat) chose its cut and starting positions, from which r²SCAN relaxed it, with its middle held. A reconstruction may have been missed, and no other thickness was tried."], "values": {"mean_surface_energy_J_per_m2": 3.06, "work_function_eV": [3.74, 3.75], "mean_tensile_surface_stress_averaged_over_directions_N_per_m": -0.4, "outer_atoms_move_out_from_slab_middle_A": [{"Ti": -0.34}, {"Ti": -0.31}]}, "structure": {"cell": {"a": 8.484}, "sites": [["Ti", "4a", 0, 0, 0], ["Ti", "24d", 0, 0.25, 0.25], ["Mo", "4b", 0.5, 0.5, 0.5], ["N", "8c", 0.25, 0.25, 0.25], ["N", "24e", 0.2448, 0, 0]], "relaxed_in": "r²SCAN", "starting_structure": "an ordered model of a disordered alloy, made by putting other elements into a structure from the Materials Project or the Crystallography Open Database and relaxing it with the learned potential PET-OMat", "slab": {"atoms": 48, "thickness_A": 14.7, "surface_cell": {"a": 6.0, "b": 6.0, "gamma": 120.0}}}, "ground_state": {"method": "r²SCAN", "program": "dft", "energy_above_hull_meV_per_atom": 29, "magnetic_order": "none"}, "notes_on_the_results": {"notes": ["The cut breaks 54.5 Ti–Ti (3.00 Å), 38.5 Ti–N (2.08 to 2.12 Å) and 9.6 Ti–Mo (3.00 Å) bonds per nm², for the two new faces together."]}, "run_times": {"this_property": ["The learned potential PET-OMat, first guess at the structure, which DFT may not use (16 atoms): 12 s on 4 vCPUs (AMD EPYC).", "The learned potential PET-OMat, screening and relaxations of candidate slabs, 4 runs: from 45 s (at most 112 atoms, 1 face) to 96 s (at most 200 atoms, 1 face) on 16 vCPUs, summing to 4.6 min.", "r²SCAN relaxation in a fixed cell, 4 runs (cell with vacuum): from 27 s (48 atoms, 49 k-points, 6 steps) to 1.7 min (48 atoms, 49 k-points, 8 steps) on 16 vCPUs (AMD EPYC), summing to 4.4 min.", "r²SCAN single point, 5 runs: from 24 s (16 atoms, 1,600 k-points) to 93 s (48 atoms, 100 k-points, cell with vacuum) on 16 vCPUs (AMD EPYC), summing to 4.4 min.", "r²SCAN single point, 2 runs (16 atoms): 2.1 min (1,400 k-points) and 2.5 min (1,540 k-points) on 4 vCPUs.", "Together these used 3.9 vCPU-hours.", "These runs were for 4 cuts of its faces together."]}}